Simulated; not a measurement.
{"formula": "Sc4GaN3", "space_group": "P6_3/mmc", "property": "orbital make-up of the electronic states", "method": {"name": "r²SCAN, with Löwdin's projections of the states", "program": "our DFT code", "known_error": "In our tests on 61 crystals, our DFT code and VASP agreed within 0.05 eV on a centre and 1 point on a share nine times in ten, but another choice of orbitals often changes a share by 10 to 60% of itself, and typically moves a centre by 0.1 eV, or by 0.3 for an early metal's d and 0.7 for a metal's p."}, "notes": ["Our DFT code projects the states on free atoms' orbitals, made orthogonal by Löwdin's method, and our own script averages over energy, so counts and shares are approximate.", "A shell's centre is the mean energy of the middle 80% of its filled states, over all its element's atoms, and its marks are the means around their 10% and 90% points. Its count includes its share of the bonds, so a formally empty shell has one too.", "What a shell has below the lowest energy that is counted, as in the 2s bands of N, O and F, is left out, so its count can be short.", "Energies are from the Fermi level, and states are counted down to −12 eV, or −17 for Ga 4s. A shell may have gaps between its marks, so its centre is a mean and needn't be a level. Weight in a distant band can pull a mark far out, and the centre too.", "Densities of states are of both spins, and are converged to about 5%, except beside narrow peaks and in dips. Those at the Fermi level are averaged over about 0.1 eV, so beside a steep edge they take in its tail.", "The rest of the states lies in shells that aren't named, such as most elements' outer s, or in no orbital, as between the atoms. Most metals' empty p shells aren't projected on, so their neighbours' counts and shares take in part of that weight.", "The d shell of Sc is wide enough to take in part of the neighbours' states, so its weight in the filled states and at the Fermi level can be too high."], "values": {"filled_shells": {"Sc 3d": {"electrons_per_atom": 1.5, "centre_eV": -3.21, "lower_mark_eV": -5.2, "upper_mark_eV": -0.5}, "Ga 4s": {"electrons_per_atom": 1.3, "centre_eV": -5.67, "lower_mark_eV": -8.1, "upper_mark_eV": -2.7}, "Ga 4p": {"electrons_per_atom": 2.3, "centre_eV": -1.94, "lower_mark_eV": -6.2, "upper_mark_eV": -0.6}, "N 2p": {"electrons_per_atom": 4.2, "centre_eV": -3.87, "lower_mark_eV": -5.1, "upper_mark_eV": -2.9}}, "states_at_the_fermi_level_per_eV_per_atom": 0.23, "mean_states_per_eV_per_atom_in_ranges_from_the_fermi_level": {"−1.5 to 0 eV": 0.27, "−0.3 to 0 eV": 0.2, "0 to 0.3 eV": 0.24, "0 to 1.5 eV": 0.29}, "shares_at_the_fermi_level_percent": {"Sc 3d": 75, "Ga 4p": 16, "N 2p": 3, "Ga 4s": 2, "the rest": 3}, "states_at_the_fermi_level_per_eV_per_atom_of_its_element": {"Sc 3d": 0.34, "Ga 4s": 0.037, "Ga 4p": 0.3, "N 2p": 0.02}}, "structure": {"cell": {"a": 3.2, "c": 24.41}, "sites": [["Sc", "4e", 0, 0, 0.1556], ["Sc", "4f", "1/3", "2/3", 0.0518], ["Ga", "2c", "1/3", "2/3", 0.25], ["N", "2a", 0, 0, 0], ["N", "4f", "1/3", "2/3", 0.6082]], "relaxed_in": "r²SCAN", "starting_structure": "a calculated one from the Open Quantum Materials Database"}, "ground_state": {"method": "r²SCAN", "program": "our DFT code", "energy_above_hull_meV_per_atom": 23, "magnetic_order": "none"}, "notes_on_the_results": {"notes": ["Within 1.5 eV of the Fermi level the density of states, per eV and atom and averaged over about 0.1 eV, is highest (0.52) at +0.95 eV. It stays above half of that from +0.68 to +1.23 eV. Within 1.5 eV of the Fermi level it is lowest (0.17) at −0.50 eV."]}, "run_times": {"this_property": ["Our DFT code, r²SCAN single point with density of states (16 atoms, 507 k-points, 1,728-point k-mesh for the density of states): 17 s on 16 vCPUs (AMD EPYC)."]}}